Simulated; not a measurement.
{"formula": "C12H11Br2HgN3O2", "space_group": "P-1", "property": "band gap", "method": {"name": "HSE06, without phonons or spin–orbit coupling, but for the values that name the coupling", "program": "dft", "known_error": ""}, "notes": ["HSE06's band edges were sought on its k-mesh, at points where the ground state's bands lie at or near their edges, and where its own levels pointed to a narrower gap. So a place that symmetry doesn't fix is usually taken from those bands, and is only rough.", "The change that spin–orbit coupling makes to the gap is from HSE06 made self-consistent with it.", "Coordinates of k are in the reciprocal axes of the conventional cell."], "values": {"band_gap_eV": 2.73, "gap_type": "indirect", "valence_top_at": "near k = (0.31, 0.08, 0.19)", "conduction_bottom_at": "zone-boundary point k = (0, 0.5, −0.5)", "least_direct_gap_eV": 2.77, "least_direct_gap_at": "zone-boundary point k = (0, 0.5, −0.5)", "band_gap_with_spin_orbit_eV": 2.74, "least_direct_gap_with_spin_orbit_eV": 2.77}, "structure": {"cell": {"a": 7.807, "b": 8.124, "c": 12.976, "alpha": 97.08, "beta": 96.88, "gamma": 117.06}, "sites": [["Hg", "2i", 0.2426, 0.4981, 0.4841], ["C", "2i", 0.0069, 0.0791, 0.3275], ["C", "2i", 0.0257, 0.0682, 0.7528], ["C", "2i", 0.1118, 0.4971, 0.8769], ["C", "2i", 0.1724, 0.1419, 0.1582], ["C", "2i", 0.2016, 0.2909, 0.2362], ["C", "2i", 0.2781, 0.8224, 0.8675], ["C", "2i", 0.2744, 0.1841, 0.0665], ["C", "2i", 0.3342, 0.0094, 0.9168], ["C", "2i", 0.3457, 0.788, 0.7773], ["C", "2i", 0.4609, 0.16, 0.8758], ["C", "2i", 0.4707, 0.9395, 0.7362], ["C", "2i", 0.4711, 0.8767, 0.2143], ["O", "2i", 0.1568, 0.6875, 0.9151], ["O", "2i", 0.3636, 0.3459, 0.0526], ["N", "2i", 0.0604, 0.9625, 0.1642], ["N", "2i", 0.1218, 0.2578, 0.3216], ["N", "2i", 0.2564, 0.0269, 0.006], ["H", "2i", 0.0176, 0.4136, 0.9264], ["H", "2i", 0.0592, 0.9468, 0.6034], ["H", "2i", 0.0333, 0.449, 0.7943], ["H", "2i", 0.1214, 0.2127, 0.7479], ["H", "2i", 0.1766, 0.9052, 0.0304], ["H", "2i", 0.2462, 0.4843, 0.8853], ["H", "2i", 0.294, 0.4355, 0.2301], ["H", "2i", 0.3034, 0.6446, 0.7398], ["H", "2i", 0.3709, 0.7603, 0.2459], ["H", "2i", 0.4766, 0.0866, 0.3345], ["H", "2i", 0.5046, 0.3031, 0.9142], ["Br", "2i", 0.1595, 0.7485, 0.4434], ["Br", "2i", 0.3706, 0.3274, 0.5936]], "relaxed_in": "r²SCAN+rVV10", "starting_structure": "a measured one from the Crystallography Open Database"}, "ground_state": {"method": "r²SCAN+rVV10", "program": "dft", "energy_above_hull_meV_per_atom": 263, "band_gap_eV": 1.95, "band_gap_with_spin_orbit_eV": 1.95, "magnetic_order": "none"}, "notes_on_the_results": {"notes": ["The remaining notes are on the crystal's structure and ground state.", "Its volume ends 7% smaller than in the measured structure from which it began. The calculation leaves out thermal and zero-point expansion."]}, "run_times": {"this_property": ["HSE06 single point with band energies, 2 runs (62 atoms): 44 s (12 k-points, bands at 7 k-points) and 48 s (8 k-points, bands at 2 k-points) on 32 vCPUs (Intel Xeon).", "HSE06+SOC single point with band energies (62 atoms, 8 k-points, bands at 2 k-points): 6.7 min on 32 vCPUs (Intel Xeon).", "Together these used 4.4 vCPU-hours."]}}